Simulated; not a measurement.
{"material": "amorphous SiO₂/largely crystalline HfO₂ with an oxide layer of 75% Dy and 25% Rb", "family": "dipole layers between amorphous silica and largely crystalline hafnia", "design": {"dopant": "Rb", "codopant": "Dy", "share": 75}, "added_cations_1e14_per_cm2": {"Dy": 5.44, "Rb": 1.81}, "method": "Learned potentials made this structure. NEP89 quenched the two films, and PET-MAD relaxed them, and then, with every mass set to 25 u, melted the middle of the stack at 5000 K, held it at 3200 K for 4.5 ps, cooled it to 1400 K in 9 ps and then to 100 K, and relaxed it. r²SCAN in our DFT code at 500 eV (PAW, Γ point, dipole correction) then relaxed it for up to 12 steps, towards 0.12 eV/Å. Atoms tagged 0 stayed where the potentials put them, and those tagged 2 moved as one body. The undoped stacks' and crystalline oxides' values were calculated beforehand in our DFT code, with the same PAW files. A threshold shift is the vacuum step of a blank, which is the same stack with a layer of HfO₂, less this stack's. The learned potential is poor for open 4f shells, so it melted Y in place of Dy, and only the DFT relaxation tells the two apart. There Dy is trivalent, with its 4f electrons held in the core, so their levels are left out of the gap.", "check_against_measurements": "This method missed its check: for six elements, differences between mean shifts were 0.32 V off, where 0.25 was allowed and predicting no change gives 0.44. That supports a large change's direction, and not its size. The other quantities are unchecked. Measured with Dy alone, in other stacks: about −0.25 V from a 1 nm cap, of which an unknown share reached the interface (Van Elshocht et al., Journal of Vacuum Science and Technology B 27, 209, 2009). No measured shift was compared for Rb.", "limits": "There is no silicon channel, gate metal or fixed charge, and the layer was put at the interface by hand. The potentials have no explicit long-range electrostatics. PET-MAD's energies favour large dipoles more than r²SCAN's do, so it probably exaggerates differences between layers. The slab's free faces can set its gap. The melt's height is fixed by an assumed volume for each oxide, which the added thickness mostly repeats.", "note": "This is one small glass. Its step scatters from glass to glass by 0.6 to 1.2 V, depending on the layer, so only the mean of many is a prediction. A state's shares are as our DFT code divides it among the atoms, and another division would give other shares.", "caution": "Some of these results are doubtful; see the notes after them.", "zero_of_the_shifts": "The blank only adds HfO₂ to HfO₂, which should shift nothing, yet its vacuum step lies 0.26 ± 0.05 V from that of the stack with no layer, for an unknown cause. So the zero of these shifts is unsure by about that much, and those from the blank were mostly more negative than the measured ones.", "threshold_shift_of_all_cells_V": {"mean": -0.789, "standard_error": 0.092, "cells": 127, "mean_from_the_stack_with_no_layer": -0.521}, "r2SCAN": {"vacuum_step_hafnia_less_silica_eV": -0.859, "slab_gap_eV": 4.05, "highest_filled_state_shares": {"O": 0.95, "Si": 0.0, "Hf": 0.05, "Rb": 0.0, "Dy": 0.0}, "lowest_empty_state_shares": {"O": 0.53, "Si": 0.02, "Hf": 0.05, "Rb": 0.11, "Dy": 0.28}, "threshold_shift_V": 0.085, "largest_force_left_eV_per_angstrom": 0.089, "dopants": {"Dy": {"effective_coordination_number": 4.88, "oxygen_bond_angstrom": 2.215, "share_of_its_oxygens_on_Si": 0.23, "share_of_its_oxygens_on_Hf": 0.73}, "Rb": {"effective_coordination_number": 7.46, "oxygen_bond_angstrom": 2.937, "share_of_its_oxygens_on_Si": 0.5, "share_of_its_oxygens_on_Hf": 0.64}}, "Si_O_Si_bridges": 45, "oxygens_on_one_Si": 6, "O_O_bonds": 0}, "structure_from_the_learned_potentials": {"cell_angstrom": [10.5, 10.5, 29.0], "elements": "O O O O O O Si O O O O Si O Si O O O O O O Si Si O O O Si O O Si Si O O Si O O O Si Si O O O Si O Si O Si O O O O O Si Si Si O O Si Si O Si O Si O Si O O O Si O O O Si O O O Hf O O O Hf Hf Hf O O O Hf Hf O O O O O O O O O O O Hf O O Hf O Hf O Hf O O Hf Hf O O Hf O O Hf Hf Hf O O O O O Hf Hf Hf O O O O O O Hf O O O Hf Hf O O Hf Hf O O Rb Dy Dy Dy O O O O O O O O O Dy O Dy Rb Dy", "tags": "100011010110110101000100011010111101001101001011100110001101101100100010121122221211212212122221111112212112212121122112222121111212211211122212111111111111111111", "positions_angstrom": [[0.6, 5.699, 13.299], [0.661, 9.747, 8.133], [6.392, 0.08, 5.868], [7.056, 6.276, 7.758], [9.421, 4.131, 14.101], [6.525, 4.587, 9.661], [3.548, 4.322, 8.38], [9.714, 1.869, 11.401], [1.014, 5.761, 5.51], [1.451, 9.558, 10.622], [6.007, 8.207, 12.809], [2.032, 4.522, 5.809], [4.702, 7.275, 10.742], [7.126, 9.353, 9.856], [0.21, 8.219, 6.015], [8.347, 2.262, 9.416], [8.786, 9.761, 6.858], [3.407, 5.426, 9.525], [6.623, 9.384, 8.282], [3.448, 2.837, 9.027], [7.683, 5.137, 8.689], [4.977, 8.633, 11.586], [4.848, 4.446, 7.411], [6.923, 8.059, 5.933], [3.56, 4.6, 5.157], [10.373, 5.634, 9.374], [4.851, 4.723, 11.626], [0.083, 6.417, 7.922], [1.488, 0.015, 9.334], [8.781, 2.547, 7.882], [7.69, 8.12, 10.812], [2.766, 6.11, 12.036], [2.015, 9.471, 12.143], [1.681, 0.215, 13.042], [0.452, 0.403, 5.755], [0.944, 3.508, 11.99], [10.4, 6.648, 6.312], [6.131, 1.59, 6.436], [0.236, 4.026, 9.599], [8.385, 7.456, 13.544], [1.228, 3.154, 5.36], [0.424, 3.99, 13.481], [7.602, 1.926, 6.995], [0.953, 1.858, 6.321], [0.599, 6.447, 10.59], [5.069, 4.354, 5.804], [8.798, 5.77, 9.682], [5.694, 9.692, 10.6], [7.47, 0.757, 11.925], [2.431, 1.623, 6.931], [10.278, 2.245, 7.375], [0.378, 2.752, 10.652], [8.386, 1.236, 10.699], [3.51, 1.493, 8.123], [5.62, 2.829, 5.484], [5.017, 1.381, 7.589], [7.389, 7.419, 12.275], [6.449, 4.601, 11.289], [8.871, 6.285, 5.825], [3.941, 5.869, 10.966], [1.067, 1.546, 9.777], [7.275, 6.494, 6.166], [7.116, 5.884, 11.974], [1.228, 6.586, 12.058], [2.263, 4.556, 7.421], [8.531, 4.134, 7.751], [8.427, 10.331, 9.848], [10.399, 9.663, 6.688], [6.222, 5.468, 5.412], [3.064, 0.186, 8.932], [1.228, 8.098, 12.648], [7.186, 9.444, 6.747], [10.098, 8.051, 15.665], [4.058, 10.248, 23.83], [4.067, 6.658, 20.173], [9.176, 7.87, 19.713], [9.294, 2.601, 21.829], [7.554, 7.808, 23.785], [7.56, 10.25, 23.833], [5.805, 3.849, 23.413], [5.793, 2.6, 19.702], [7.557, 1.19, 22.308], [7.371, 9.084, 19.705], [9.289, 4.003, 17.836], [4.055, 2.555, 23.78], [0.314, 9.538, 16.76], [4.06, 6.435, 22.307], [9.307, 0.071, 22.019], [2.26, 6.564, 18.146], [4.054, 4.998, 23.838], [1.78, 9.299, 18.335], [2.3, 2.595, 21.828], [0.56, 4.995, 23.843], [9.302, 7.849, 21.827], [5.809, 0.072, 22.016], [5.812, 3.942, 17.745], [0.622, 1.523, 20.145], [7.52, 3.86, 19.717], [2.319, 2.69, 19.757], [7.519, 6.554, 20.136], [0.482, 4.054, 19.839], [5.81, 9.1, 23.405], [5.803, 2.598, 21.825], [0.604, 5.253, 18.173], [7.555, 5.0, 23.842], [9.368, 2.73, 19.646], [7.837, 5.932, 16.114], [0.55, 2.553, 23.783], [9.304, 3.85, 23.417], [5.791, 7.86, 19.719], [5.809, 5.319, 22.023], [3.948, 1.425, 20.164], [7.557, 6.438, 22.313], [0.351, 5.373, 16.178], [4.226, 8.976, 19.111], [2.311, 9.097, 23.406], [0.561, 6.432, 22.31], [7.785, 0.116, 18.401], [2.137, 9.589, 15.826], [2.316, 7.844, 21.821], [7.55, 2.557, 23.786], [4.064, 7.806, 23.778], [9.308, 5.323, 22.03], [2.396, 7.892, 19.648], [4.057, 1.186, 22.305], [9.474, 6.222, 15.029], [0.568, 7.042, 20.151], [4.638, 8.519, 16.201], [9.607, 9.358, 18.464], [0.565, 7.803, 23.777], [7.634, 1.368, 20.22], [2.308, 5.317, 22.02], [9.308, 9.102, 23.41], [9.122, 1.533, 18.013], [9.321, 6.477, 18.321], [0.558, 10.244, 23.836], [7.62, 5.271, 18.253], [3.546, 9.753, 17.276], [4.145, 3.864, 19.936], [2.305, 0.069, 22.017], [0.556, 1.185, 22.31], [2.306, 3.849, 23.413], [2.265, 3.858, 18.03], [5.81, 7.848, 21.821], [9.503, 10.011, 13.436], [6.626, 7.903, 16.005], [6.441, 1.953, 13.346], [5.491, 2.194, 16.391], [0.088, 0.765, 15.813], [7.065, 3.322, 11.928], [1.224, 3.123, 14.565], [4.54, 1.88, 14.385], [7.409, 9.67, 16.698], [7.422, 2.146, 15.278], [6.012, 6.726, 18.018], [3.568, 1.159, 16.837], [6.027, 1.182, 18.227], [9.463, 2.656, 15.99], [3.619, 9.194, 12.214], [2.372, 1.237, 14.845], [2.662, 6.905, 15.037], [4.057, 5.219, 18.373]]}, "structure_after_r2SCAN": {"cell_angstrom": [10.5, 10.5, 29.0], "elements": "O O O O O O Si O O O O Si O Si O O O O O O Si Si O O O Si O O Si Si O O Si O O O Si Si O O O Si O Si O Si O O O O O Si Si Si O O Si Si O Si O Si O Si O O O Si O O O Si O O O Hf O O O Hf Hf Hf O O O Hf Hf O O O O O O O O O O O Hf O O Hf O Hf O Hf O O Hf Hf O O Hf O O Hf Hf Hf O O O O O Hf Hf Hf O O O O O O Hf O O O Hf Hf O O Hf Hf O O Rb Dy Dy Dy O O O O O O O O O Dy O Dy Rb Dy", "tags": "100011010110110101000100011010111101001101001011100110001101101100100010121122221211212212122221111112212112212121122112222121111212211211122212111111111111111111", "positions_angstrom": [[0.652, 5.747, 13.243], [0.661, 9.747, 8.133], [6.392, 0.08, 5.868], [7.056, 6.276, 7.758], [9.391, 4.217, 13.905], [6.521, 4.594, 9.652], [3.548, 4.322, 8.38], [9.777, 1.866, 11.365], [1.014, 5.761, 5.51], [1.425, 9.586, 10.602], [5.972, 8.193, 12.777], [2.032, 4.522, 5.809], [4.744, 7.306, 10.654], [7.154, 9.383, 9.842], [0.21, 8.219, 6.015], [8.364, 2.263, 9.414], [8.786, 9.761, 6.858], [3.413, 5.436, 9.509], [6.623, 9.384, 8.282], [3.448, 2.837, 9.027], [7.683, 5.137, 8.689], [4.975, 8.653, 11.527], [4.848, 4.446, 7.411], [6.923, 8.059, 5.933], [3.56, 4.6, 5.157], [10.372, 5.644, 9.367], [4.874, 4.776, 11.614], [0.083, 6.417, 7.922], [1.486, 0.028, 9.317], [8.781, 2.547, 7.882], [7.691, 8.143, 10.79], [2.811, 6.199, 11.993], [2.006, 9.512, 12.113], [1.69, 0.251, 13.013], [0.452, 0.403, 5.755], [0.994, 3.568, 11.906], [10.4, 6.648, 6.312], [6.131, 1.59, 6.436], [0.233, 4.038, 9.548], [8.358, 7.547, 13.519], [1.228, 3.154, 5.36], [0.416, 4.051, 13.377], [7.602, 1.926, 6.995], [0.953, 1.858, 6.321], [0.617, 6.467, 10.561], [5.069, 4.354, 5.804], [8.798, 5.772, 9.682], [5.718, 9.736, 10.589], [7.555, 0.681, 11.842], [2.431, 1.623, 6.931], [10.278, 2.245, 7.375], [0.415, 2.775, 10.604], [8.479, 1.199, 10.649], [3.51, 1.493, 8.123], [5.62, 2.829, 5.484], [5.017, 1.381, 7.589], [7.389, 7.445, 12.244], [6.466, 4.622, 11.281], [8.871, 6.285, 5.825], [3.973, 5.913, 10.927], [1.086, 1.573, 9.713], [7.275, 6.494, 6.166], [7.152, 5.9, 11.958], [1.265, 6.637, 12.016], [2.263, 4.556, 7.421], [8.531, 4.134, 7.751], [8.492, 10.315, 9.76], [10.399, 9.663, 6.688], [6.222, 5.468, 5.412], [3.064, 0.186, 8.932], [1.229, 8.14, 12.615], [7.186, 9.444, 6.747], [10.384, 8.051, 15.527], [4.04, 10.041, 23.457], [4.065, 6.452, 19.808], [9.161, 7.775, 19.368], [9.276, 2.395, 21.455], [7.536, 7.601, 23.411], [7.542, 10.044, 23.459], [5.788, 3.642, 23.039], [5.782, 2.418, 19.354], [7.539, 0.984, 21.934], [7.35, 8.904, 19.246], [9.265, 3.957, 17.585], [4.038, 2.348, 23.406], [0.474, 9.581, 16.638], [4.043, 6.229, 21.933], [9.289, -0.135, 21.645], [2.287, 6.531, 17.788], [4.037, 4.792, 23.465], [1.863, 9.363, 18.26], [2.282, 2.388, 21.454], [0.543, 4.788, 23.469], [9.284, 7.642, 21.454], [5.791, -0.134, 21.642], [5.84, 3.833, 17.46], [0.601, 1.37, 19.748], [7.475, 3.703, 19.409], [2.302, 2.508, 19.345], [7.497, 6.389, 19.774], [0.432, 3.923, 19.572], [5.792, 8.894, 23.031], [5.785, 2.392, 21.451], [0.586, 5.228, 17.992], [7.538, 4.793, 23.469], [9.335, 2.621, 19.316], [7.81, 5.943, 15.865], [0.533, 2.346, 23.41], [9.286, 3.643, 23.044], [5.771, 7.691, 19.362], [5.791, 5.113, 21.649], [3.922, 1.178, 19.752], [7.539, 6.232, 21.939], [0.349, 5.301, 15.994], [4.223, 8.891, 19.065], [2.293, 8.891, 23.032], [0.543, 6.226, 21.936], [7.812, -0.033, 18.004], [2.353, 9.781, 15.86], [2.298, 7.638, 21.447], [7.532, 2.35, 23.412], [4.046, 7.599, 23.405], [9.291, 5.116, 21.657], [2.422, 7.777, 19.331], [4.039, 0.98, 21.932], [9.536, 6.275, 14.939], [0.561, 6.827, 19.745], [4.858, 8.96, 16.29], [9.679, 9.346, 18.272], [0.548, 7.597, 23.403], [7.585, 1.178, 19.84], [2.291, 5.11, 21.646], [9.29, 8.895, 23.037], [9.024, 1.487, 17.652], [9.265, 6.455, 17.948], [0.541, 10.038, 23.462], [7.581, 5.179, 17.953], [3.703, 10.08, 17.425], [4.132, 3.646, 19.578], [2.287, -0.138, 21.643], [0.538, 0.978, 21.936], [2.289, 3.642, 23.039], [2.181, 3.854, 17.776], [5.792, 7.641, 21.447], [9.485, 10.049, 13.484], [6.592, 7.916, 15.668], [6.366, 1.842, 13.149], [5.505, 2.142, 16.136], [0.175, 0.792, 15.687], [7.057, 3.318, 11.892], [1.124, 3.122, 14.467], [4.482, 1.827, 14.243], [7.701, 9.536, 16.261], [7.42, 2.094, 15.0], [5.924, 6.606, 17.64], [3.444, 1.51, 16.903], [5.925, 0.891, 17.853], [9.48, 2.664, 15.726], [3.612, 9.208, 12.142], [2.35, 1.303, 14.824], [2.697, 7.181, 15.028], [4.018, 5.068, 18.046]]}, "notes_on_the_results": {"known_limit": "Where our DFT code holds a lanthanide's 4f shell in the core, it uses pslibrary's PAW files with an added f projector. That projector was set by agreement with VASP, so a repeat in VASP isn't wholly independent. "}, "run_times": ["melt and quench of 2 cells with the learned potential PET-MAD, 64 runs (162 atoms): 2,013 to 7,165 s each on 4 vCPUs (AMD EPYC, Intel Xeon).", "r²SCAN relaxation in our DFT code, 127 runs (162 atoms): 134 to 1,082 s each on 16 vCPUs (AMD EPYC, Intel Xeon).", "HSE06 single point in our DFT code, 4 runs (162 atoms): 441 to 840 s each on 16 vCPUs (AMD EPYC, Intel Xeon)."]}